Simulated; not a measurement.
{"formula": "Cu8Au3", "space_group": "C2/m", "property": "plasma frequency and Fermi velocity", "method": {"name": "r²SCAN", "program": "The DFT code and BoltzTraP2 26.3.1", "known_error": "In our tests on 28 metals, its plasma frequencies missed the measured ones by 13% in the median and were mostly too high, most of all in the magnets Fe and FeSn, at 1.7 and 2.6 times the measured."}, "notes": ["BoltzTraP2 interpolated the bands from 8266 irreducible k-points. The sums over the Fermi surface are at 300 K, without spin–orbit coupling. The plasma frequency is Drude's, unscreened. All electrons are taken to have one mean free path λ, which isn't calculated. Correlations that make electrons heavier are left out."], "values": {"plasma_frequency_eV": 7.93, "rms_fermi_velocity_1e5_m_per_s": 10.6, "resistivity_times_mean_free_path_1e-16_ohm_m2": 8.46, "lowest_plasma_frequency_eV": 7.75, "highest_plasma_frequency_eV": 8.11, "resistivity_times_mean_free_path_along_best_axis_1e-16_ohm_m2": 8.07, "resistivity_times_mean_free_path_along_worst_axis_1e-16_ohm_m2": 8.91}, "structure": {"cell": {"a": 8.386, "b": 3.724, "c": 9.632, "beta": 105.18}, "sites": [["Cu", "4i", 0.1794, 0, 0.2714], ["Cu", "4i", 0.273, 0, 0.9104], ["Cu", "4i", 0.3608, 0, 0.5459], ["Cu", "4i", 0.4545, 0, 0.1798], ["Au", "2a", 0, 0, 0], ["Au", "4i", 0.0952, 0, 0.643]], "relaxed_in": "r²SCAN", "starting_structure": "a calculated one from the Alexandria database"}, "ground_state": {"method": "r²SCAN", "program": "dft", "energy_above_hull_meV_per_atom": 8, "magnetic_order": "none"}, "notes_on_the_results": {"notes": ["The plasma frequency is 8.11 eV at 18° from [101], 7.93 at 9° from [10−1] and 7.75 along b, with a root mean square of 7.93. On their own k-mesh, these sums have 0.28 states per eV and atom at the Fermi level.", "The resistivity times λ is 8.07 × 10⁻¹⁶ Ω m² at 12° from the normal to the bc plane, 8.43 at 12° from c and 8.91 along b, with a harmonic mean of 8.46."]}, "run_times": {"this_property": ["r²SCAN single point with band energies, 23 runs (11 atoms, 405 k-points): from 13 s (bands at 148 k-points) to 37 s (bands at 751 k-points) on 16 vCPUs (AMD EPYC), summing to 10 min.", "BoltzTraP2, band interpolation and Boltzmann transport, 4 runs (11 atoms, 6 bands): from 15 s (148 irreducible k-points) to 68 s (2,998 irreducible k-points) on 4 vCPUs (AMD EPYC), summing to 2.0 min.", "BoltzTraP2, band interpolation and Boltzmann transport (11 atoms, 6 bands, 8,266 irreducible k-points): 2.7 min on 32 vCPUs (AMD EPYC).", "Together these used 4.4 vCPU-hours."]}}